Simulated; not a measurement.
{"material": "amorphous SiO₂/largely crystalline HfO₂ with an oxide layer of Ge, at 3.6×10¹⁴ cations/cm²", "family": "thinner and thicker dipole layers between amorphous silica and largely crystalline hafnia", "design": {"dopant": "Ge", "codopant": null, "share": 50, "cations": 4}, "added_cations_1e14_per_cm2": {"Ge": 3.63}, "method": "Learned potentials made this structure. NEP89 quenched the two films, and PET-MAD relaxed them, and then, with every mass set to 25 u, melted the middle of the stack at 5000 K, held it at 3200 K for 4.5 ps, cooled it to 1400 K in 9 ps and then to 100 K, and relaxed it. r²SCAN at 500 eV (PAW, Γ point, dipole correction) then relaxed it for up to 12 steps, towards 0.12 eV/Å. Atoms tagged 0 stayed where the potentials put them, and those tagged 2 moved as one body. The undoped stacks' and crystalline oxides' values were calculated beforehand in the DFT code, with the same PAW files. A threshold shift is the vacuum step of a blank, which is the same stack with a layer of HfO₂, less this stack's. The blank's layer has as many cations as this one. What HSE06 adds to the blank is taken from a blank with eight. No cell was tested for whether bonds still join the silica to the hafnia.", "check_against_measurements": "At this dose the method failed its check. With La, Al and Y, mean shifts from the blank were 0.165 V off, where predicting no shift gives 0.166, though the three came out in the measured order. From the stack with no layer, which wasn't the check's zero, they were 0.05 V off. The measured values were interpolated or scaled from other doses, and the other elements and quantities are unchecked at this one. No measured shift was compared for Ge.", "limits": "There is no silicon channel, gate metal or fixed charge, and the layer was put at the interface by hand. The potentials have no explicit long-range electrostatics. PET-MAD's energies favour large dipoles more than r²SCAN's do, so it probably exaggerates differences between layers. The slab's free faces can set its gap. The melt's height is fixed by an assumed volume for each oxide, which the added thickness mostly repeats.", "note": "This is one small glass. Its step scatters from glass to glass by 0.6 to 1.2 V, depending on the layer, so only the mean of many is a prediction. A state's shares are as the DFT code divides it among the atoms, and another division would give other shares.", "zero_of_the_shifts": "The blank only adds HfO₂ to HfO₂, which should shift nothing, yet its vacuum step lies 0.21 ± 0.05 V from that of the stack with no layer, for an unknown cause. So the zero of these shifts is unsure by about that much, and those from the blank were mostly more negative than the measured ones.", "threshold_shift_of_all_cells_V": {"mean": 0.013, "standard_error": 0.075, "cells": 125, "mean_from_the_stack_with_no_layer": 0.232}, "r2SCAN": {"vacuum_step_hafnia_less_silica_eV": -1.768, "slab_gap_eV": 4.103, "highest_filled_state_shares": {"Si": 0.0, "O": 0.95, "Hf": 0.03, "Ge": 0.02}, "lowest_empty_state_shares": {"Si": 0.03, "O": 0.46, "Hf": 0.47, "Ge": 0.04}, "threshold_shift_V": 1.102, "largest_force_left_eV_per_angstrom": 0.107, "dopants": {"Ge": {"effective_coordination_number": 3.91, "oxygen_bond_angstrom": 1.754, "share_of_its_oxygens_on_Si": 0.75, "share_of_its_oxygens_on_Hf": 0.38}}, "Si_O_Si_bridges": 41, "oxygens_on_one_Si": 14, "O_O_bonds": 0}, "structure_from_the_learned_potentials": {"cell_angstrom": [10.5, 10.5, 28.0], "elements": "Si O Si O O O O O O Si O O Si O O O Si O O O Si O O O Si O O O O O Si O Si Si Si Si Si Si O O O O O Si Si O O O Si O O Si O Si Si O O Si O Si O O O O Si O O O O O Si O O O O Hf O O O O Hf O O Hf O Hf Hf O O O O O Hf O Hf O Hf O Hf Hf Hf O Hf O Hf O Hf O Hf O O Hf O O Hf O Hf O O O O O O Hf Hf Hf Hf O O O O Hf O O O O O O O O O Hf O O Ge O O O O Ge Ge O O O Ge O", "tags": "110101100111101110000000111110101111000111001001001010011001101110010001122221121222121211112112111212122211222112112211121112211222222211112212111111111111", "positions_angstrom": [[7.008, 5.075, 15.43], [2.02, 0.324, 14.456], [9.562, 9.841, 6.663], [0.09, 6.616, 10.718], [8.583, 8.67, 6.055], [8.745, 2.66, 12.907], [0.993, 1.421, 12.231], [3.155, 3.699, 8.218], [9.185, 4.072, 5.958], [3.418, 5.359, 11.695], [2.397, 0.384, 10.03], [10.042, 8.672, 12.349], [7.524, 8.345, 9.936], [2.905, 9.26, 7.951], [3.675, 8.569, 10.366], [5.566, 3.139, 10.026], [2.522, 9.356, 9.546], [1.441, 1.63, 7.654], [7.373, 2.01, 6.138], [2.531, 6.176, 7.668], [7.741, 3.559, 6.589], [5.068, 5.57, 7.948], [2.299, 7.861, 5.727], [6.284, 1.317, 8.409], [1.983, 1.63, 10.946], [1.398, 2.762, 9.95], [9.085, 8.713, 9.95], [4.479, 4.171, 12.144], [7.592, 10.223, 12.675], [8.574, 0.166, 7.68], [6.228, 10.282, 11.835], [7.752, 3.458, 8.245], [3.85, 8.345, 11.976], [6.896, 2.55, 9.294], [4.852, 2.703, 11.426], [8.638, 3.34, 11.459], [7.122, 0.737, 7.153], [2.515, 6.272, 6.05], [0.587, 4.054, 7.673], [3.375, 2.11, 11.531], [7.494, 4.501, 11.5], [3.415, 5.488, 10.079], [2.121, 0.061, 5.75], [1.067, 1.28, 6.085], [0.207, 5.404, 11.771], [4.037, 5.784, 5.573], [10.129, 0.573, 5.75], [1.099, 8.78, 9.997], [3.575, 5.255, 8.502], [0.416, 9.106, 7.175], [8.071, 2.25, 10.403], [7.108, 8.424, 6.754], [10.064, 4.045, 11.138], [5.492, 5.781, 6.387], [1.964, 9.177, 6.624], [6.586, 9.615, 10.359], [5.079, 9.303, 12.444], [1.657, 3.068, 8.39], [7.347, 8.009, 8.313], [0.767, 1.066, 13.807], [7.353, 7.218, 11.212], [6.373, 9.893, 6.594], [4.048, 6.747, 12.261], [9.85, 0.313, 14.022], [10.348, 8.22, 10.81], [0.985, 2.749, 5.376], [1.237, 5.369, 5.502], [5.75, 1.374, 11.874], [6.233, 7.219, 6.121], [6.572, 4.59, 6.061], [0.334, 4.105, 6.073], [9.504, 1.977, 17.172], [5.955, 4.009, 16.222], [2.456, 8.234, 20.804], [0.693, 3.3, 22.619], [4.205, 7.12, 21.091], [5.951, 5.714, 20.605], [9.482, 6.929, 16.994], [4.062, 1.705, 19.002], [7.709, 0.494, 22.556], [6.024, 0.008, 18.509], [4.201, 3.304, 22.617], [0.7, 0.492, 22.562], [4.199, 1.869, 21.092], [2.378, 9.437, 17.008], [0.705, 7.117, 21.097], [9.412, 5.668, 18.53], [7.697, 3.303, 22.615], [7.777, 4.337, 18.303], [9.595, 9.548, 16.813], [0.666, 9.626, 18.78], [5.786, 1.492, 17.116], [9.448, 4.453, 22.192], [0.474, 4.389, 18.204], [6.084, 5.608, 18.445], [2.444, 0.457, 20.607], [9.491, 0.277, 18.454], [2.426, 6.878, 17.038], [7.518, 2.614, 17.122], [2.447, 4.452, 22.192], [2.439, 0.245, 18.54], [5.949, 2.985, 20.797], [0.689, 8.22, 17.15], [4.198, 5.744, 22.558], [0.695, 1.867, 21.09], [4.212, 8.552, 22.619], [7.926, 8.311, 16.712], [2.558, 4.057, 16.888], [5.95, 4.454, 22.186], [7.705, 8.553, 22.617], [5.956, 8.237, 20.796], [4.023, 8.285, 17.091], [0.711, 6.824, 18.961], [9.448, 5.713, 20.611], [2.454, 5.491, 18.386], [7.824, 9.569, 18.521], [9.458, 9.705, 22.188], [9.459, 8.235, 20.804], [4.432, 4.352, 18.576], [0.299, 2.424, 14.802], [0.825, 1.693, 18.897], [0.71, 8.55, 22.624], [8.41, 4.12, 15.528], [4.186, 2.814, 17.325], [0.899, 2.748, 17.108], [7.7, 1.869, 21.086], [5.958, 9.702, 22.187], [7.655, 6.853, 18.985], [4.192, 9.63, 18.708], [5.953, 0.46, 20.605], [7.696, 5.746, 22.564], [7.705, 7.12, 21.091], [4.202, 0.494, 22.56], [2.446, 2.981, 20.807], [9.454, 0.46, 20.601], [2.442, 5.709, 20.609], [3.856, 8.51, 15.106], [2.551, 1.578, 16.949], [4.391, 6.858, 18.722], [5.976, 8.957, 17.002], [0.699, 5.742, 22.569], [2.457, 9.703, 22.192], [7.645, 1.561, 18.92], [9.447, 2.987, 20.799], [2.325, 9.036, 14.458], [8.189, 8.483, 14.734], [7.72, 1.619, 15.344], [6.908, 5.685, 13.921], [6.823, 6.33, 16.493], [8.913, 9.428, 13.48], [8.952, 2.523, 14.591], [1.806, 5.18, 12.157], [2.479, 8.79, 12.71], [9.542, 5.828, 12.906], [7.816, 5.957, 12.404], [0.922, 8.271, 15.126]]}, "structure_after_r2SCAN": {"cell_angstrom": [10.5, 10.5, 28.0], "elements": "Si O Si O O O O O O Si O O Si O O O Si O O O Si O O O Si O O O O O Si O Si Si Si Si Si Si O O O O O Si Si O O O Si O O Si O Si Si O O Si O Si O O O O Si O O O O O Si O O O O Hf O O O O Hf O O Hf O Hf Hf O O O O O Hf O Hf O Hf O Hf Hf Hf O Hf O Hf O Hf O Hf O O Hf O O Hf O Hf O O O O O O Hf Hf Hf Hf O O O O Hf O O O O O O O O O Hf O O Ge O O O O Ge Ge O O O Ge O", "tags": "110101100111101110000000111110101111000111001001001010011001101110010001122221121222121211112112111212122211222112112211121112211222222211112212111111111111", "positions_angstrom": [[7.422, 5.337, 15.254], [2.35, 0.516, 14.345], [9.562, 9.841, 6.663], [0.516, 6.844, 10.638], [8.583, 8.67, 6.055], [9.2, 2.846, 12.667], [1.18, 1.287, 12.074], [3.155, 3.699, 8.218], [9.185, 4.072, 5.958], [3.566, 5.407, 11.69], [2.918, 0.525, 9.971], [10.127, 8.789, 12.24], [7.692, 8.434, 9.866], [2.905, 9.26, 7.951], [3.813, 8.546, 10.264], [5.64, 3.183, 10.024], [2.716, 9.487, 9.535], [1.441, 1.63, 7.654], [7.373, 2.01, 6.138], [2.531, 6.176, 7.668], [7.741, 3.559, 6.589], [5.068, 5.57, 7.948], [2.299, 7.861, 5.727], [6.284, 1.317, 8.409], [2.21, 1.65, 10.879], [1.444, 2.711, 9.937], [9.275, 8.683, 9.776], [4.686, 4.28, 12.169], [7.761, 10.414, 12.7], [8.574, 0.166, 7.68], [6.437, 10.387, 11.793], [7.752, 3.458, 8.245], [4.066, 8.395, 11.866], [6.934, 2.539, 9.29], [4.972, 2.794, 11.452], [8.851, 3.492, 11.235], [7.122, 0.737, 7.153], [2.515, 6.272, 6.05], [0.587, 4.054, 7.673], [3.45, 2.333, 11.595], [7.66, 4.593, 11.395], [3.496, 5.488, 10.078], [2.121, 0.061, 5.75], [1.067, 1.28, 6.085], [0.423, 5.55, 11.593], [4.037, 5.784, 5.573], [10.129, 0.573, 5.75], [1.223, 9.226, 10.053], [3.575, 5.255, 8.502], [0.416, 9.106, 7.175], [8.175, 2.306, 10.352], [7.108, 8.424, 6.754], [10.19, 4.317, 10.792], [5.492, 5.781, 6.387], [1.964, 9.177, 6.624], [6.881, 9.776, 10.32], [5.334, 9.309, 12.294], [1.657, 3.068, 8.39], [7.347, 8.009, 8.313], [1.047, 1.154, 13.681], [7.491, 7.326, 11.112], [6.373, 9.893, 6.594], [4.186, 6.81, 12.221], [10.152, 0.416, 13.984], [10.543, 8.399, 10.725], [0.985, 2.749, 5.376], [1.237, 5.369, 5.502], [5.839, 1.438, 11.867], [6.233, 7.219, 6.121], [6.572, 4.59, 6.061], [0.334, 4.105, 6.073], [10.025, 2.244, 16.95], [6.423, 4.249, 16.044], [3.01, 8.536, 20.574], [1.247, 3.602, 22.389], [4.759, 7.422, 20.861], [6.504, 6.016, 20.375], [10.012, 7.137, 16.796], [4.604, 1.99, 18.777], [8.263, 0.796, 22.326], [6.529, 0.286, 18.304], [4.755, 3.606, 22.388], [1.253, 0.793, 22.332], [4.753, 2.171, 20.863], [2.875, 9.69, 16.809], [1.259, 7.419, 20.868], [9.942, 5.896, 18.313], [8.251, 3.605, 22.385], [8.293, 4.618, 18.082], [10.084, 9.758, 16.67], [1.196, 9.922, 18.596], [6.316, 1.762, 16.919], [10.001, 4.755, 21.962], [1.006, 4.655, 17.96], [6.581, 5.881, 18.257], [2.997, 0.759, 20.378], [10.013, 0.552, 18.243], [2.988, 7.129, 16.84], [8.039, 2.879, 16.927], [3.001, 4.754, 21.963], [2.964, 0.528, 18.311], [6.503, 3.287, 20.568], [1.192, 8.46, 16.996], [4.751, 6.046, 22.329], [1.249, 2.169, 20.86], [4.765, 8.854, 22.389], [8.415, 8.515, 16.666], [3.078, 4.318, 16.672], [6.504, 4.756, 21.957], [8.258, 8.855, 22.387], [6.509, 8.539, 20.566], [4.543, 8.563, 16.878], [1.252, 7.088, 18.744], [10.002, 6.015, 20.382], [2.98, 5.746, 18.165], [8.334, 9.858, 18.385], [10.012, 10.007, 21.958], [10.012, 8.537, 20.574], [4.935, 4.634, 18.362], [0.694, 2.622, 14.546], [1.37, 1.994, 18.659], [1.264, 8.852, 22.395], [8.869, 4.446, 15.283], [4.713, 3.09, 17.093], [1.429, 3.01, 16.859], [8.254, 2.171, 20.856], [6.512, 10.004, 21.958], [8.193, 7.155, 18.733], [4.697, 9.912, 18.498], [6.506, 0.762, 20.375], [8.25, 6.048, 22.335], [8.259, 7.422, 20.862], [4.756, 0.796, 22.331], [3.0, 3.283, 20.577], [10.007, 0.762, 20.371], [2.995, 6.011, 20.379], [4.314, 8.789, 14.904], [3.086, 1.846, 16.705], [4.942, 7.154, 18.53], [6.485, 9.244, 16.832], [1.253, 6.044, 22.34], [3.01, 10.004, 21.963], [8.188, 1.845, 18.709], [10.001, 3.289, 20.569], [2.734, 9.257, 14.332], [8.528, 8.632, 14.684], [8.169, 1.955, 15.13], [7.153, 5.898, 13.765], [7.263, 6.58, 16.326], [9.132, 9.617, 13.415], [9.377, 2.869, 14.356], [1.952, 5.203, 12.126], [2.746, 8.968, 12.594], [9.745, 5.946, 12.705], [8.021, 6.075, 12.236], [1.382, 8.424, 15.0]]}, "run_times": ["melt and quench of 2 cells with the learned potential PET-MAD, 64 runs (156 atoms): 2,518 to 5,607 s each on 4 vCPUs (AMD EPYC, Intel Xeon).", "r²SCAN relaxation, 128 runs (156 atoms): 89 to 1,239 s each on 16 vCPUs (AMD EPYC, Intel Xeon).", "HSE06 single point, 3 runs (156 atoms): 444 to 1,556 s each on 16 vCPUs (AMD EPYC, Intel Xeon)."]}